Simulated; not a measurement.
{"material": "amorphous SiO₂/largely crystalline HfO₂ with an oxide layer of 75% La and 25% Lu", "family": "dipole layers between amorphous silica and largely crystalline hafnia", "design": {"dopant": "Lu", "codopant": "La", "share": 75}, "added_cations_1e14_per_cm2": {"La": 5.44, "Lu": 1.81}, "method": "Learned potentials made this structure. NEP89 quenched the two films, and PET-MAD relaxed them, and then, with every mass set to 25 u, melted the middle of the stack at 5000 K, held it at 3200 K for 4.5 ps, cooled it to 1400 K in 9 ps and then to 100 K, and relaxed it. r²SCAN at 500 eV (PAW, Γ point, dipole correction) then relaxed it for up to 12 steps, towards 0.12 eV/Å. Atoms tagged 0 stayed where the potentials put them, and those tagged 2 moved as one body. The undoped stacks' and crystalline oxides' values were calculated beforehand in the DFT code, with the same PAW files. A threshold shift is the vacuum step of a blank, which is the same stack with a layer of HfO₂, less this stack's.", "check_against_measurements": "This method missed its check: for six elements, differences between mean shifts were 0.32 V off, where 0.25 was allowed and predicting no change gives 0.44. That supports a large change's direction, and not its size. The other quantities are unchecked. No measured shift was compared for Lu.", "limits": "There is no silicon channel, gate metal or fixed charge, and the layer was put at the interface by hand. The potentials have no explicit long-range electrostatics. PET-MAD's energies favour large dipoles more than r²SCAN's do, so it probably exaggerates differences between layers. The slab's free faces can set its gap. The melt's height is fixed by an assumed volume for each oxide, which the added thickness mostly repeats.", "note": "This is one small glass. Its step scatters from glass to glass by 0.6 to 1.2 V, depending on the layer, so only the mean of many is a prediction. A state's shares are as the DFT code divides it among the atoms, and another division would give other shares.", "zero_of_the_shifts": "The blank only adds HfO₂ to HfO₂, which should shift nothing, yet its vacuum step lies 0.26 ± 0.05 V from that of the stack with no layer, for an unknown cause. So the zero of these shifts is unsure by about that much, and those from the blank were mostly more negative than the measured ones.", "threshold_shift_of_all_cells_V": {"mean": -0.518, "standard_error": 0.065, "cells": 128, "mean_from_the_stack_with_no_layer": -0.254}, "r2SCAN": {"vacuum_step_hafnia_less_silica_eV": -1.82, "slab_gap_eV": 3.724, "highest_filled_state_shares": {"Si": 0.03, "O": 0.95, "Hf": 0.0, "Lu": 0.0, "La": 0.01}, "lowest_empty_state_shares": {"Si": 0.0, "O": 0.39, "Hf": 0.57, "Lu": 0.01, "La": 0.02}, "threshold_shift_V": 0.347, "largest_force_left_eV_per_angstrom": 0.097, "dopants": {"La": {"effective_coordination_number": 5.29, "oxygen_bond_angstrom": 2.425, "share_of_its_oxygens_on_Si": 0.38, "share_of_its_oxygens_on_Hf": 0.69}, "Lu": {"effective_coordination_number": 5.74, "oxygen_bond_angstrom": 2.226, "share_of_its_oxygens_on_Si": 0.17, "share_of_its_oxygens_on_Hf": 0.83}}, "Si_O_Si_bridges": 41, "oxygens_on_one_Si": 14, "O_O_bonds": 0}, "structure_from_the_learned_potentials": {"cell_angstrom": [10.5, 10.5, 29.0], "elements": "Si Si O O O O O Si O O Si O O O Si O O O Si O O Si Si O O O O Si O O O O Si O Si O Si O Si O O O O O Si O Si Si Si O O Si Si O O O O O O Si O O O O O Si O Si Si O Si O O O O Hf O Hf Hf Hf O O O O O O Hf Hf Hf O O O Hf Hf Hf O O O O O Hf O O O O Hf Hf O O Hf O Hf O O O Hf Hf O O O Hf Hf O O Hf O Hf Hf O Hf O Hf O O O O O O O O O O O O Lu O Lu O La La O O O O O O La O La La O O O La", "tags": "00011101010000001100100100011011000111101101111110000000010110110001011022212212211211211212211211212222111122221212121212111122212211111111222211111111111111111111", "positions_angstrom": [[7.484, 8.54, 6.042], [7.099, 0.85, 6.031], [1.597, 6.34, 5.7], [5.508, 0.47, 11.874], [5.482, 5.324, 11.753], [6.638, 8.68, 11.123], [4.735, 9.194, 8.709], [2.264, 7.357, 10.891], [6.748, 2.186, 5.164], [9.247, 8.408, 11.11], [2.865, 2.581, 6.167], [6.34, 3.605, 7.275], [8.898, 7.745, 6.089], [1.711, 3.65, 5.73], [1.023, 4.974, 6.341], [5.766, 0.5, 6.93], [7.24, 3.634, 15.054], [1.559, 3.156, 9.933], [5.43, 6.338, 5.806], [4.28, 2.982, 5.527], [8.225, 0.246, 11.4], [6.027, 9.98, 8.181], [9.657, 0.68, 7.861], [0.278, 10.445, 11.627], [5.428, 6.012, 7.421], [2.886, 7.628, 7.657], [1.308, 4.886, 7.943], [8.083, 3.595, 13.651], [3.609, 6.555, 10.563], [9.919, 5.189, 6.15], [6.616, 0.246, 9.451], [3.113, 4.871, 12.518], [6.574, 5.019, 8.058], [10.076, 2.051, 8.655], [5.82, 3.424, 5.734], [3.394, 1.346, 10.135], [6.677, 10.346, 11.033], [6.939, 10.368, 14.116], [3.976, 5.091, 11.193], [6.456, 7.503, 5.376], [9.944, 2.566, 11.268], [9.901, 4.593, 9.568], [7.07, 8.876, 7.59], [2.064, 7.924, 12.39], [6.908, 4.906, 11.153], [6.666, 4.55, 9.594], [10.46, 3.069, 9.846], [5.338, 10.216, 14.413], [7.814, 7.714, 11.66], [3.097, 2.569, 7.766], [2.08, 8.963, 5.571], [1.762, 10.338, 6.401], [2.645, 7.499, 6.052], [8.332, 1.097, 7.051], [2.472, 10.2, 7.845], [7.482, 9.965, 5.23], [10.321, 6.966, 8.1], [2.466, 8.763, 10.035], [4.007, 6.961, 5.363], [0.42, 5.742, 9.029], [8.801, 2.101, 13.818], [2.395, 1.121, 5.646], [9.567, 10.1, 9.09], [3.937, 3.961, 10.02], [0.201, 0.15, 6.73], [9.241, 6.435, 6.979], [7.943, 5.784, 7.67], [9.509, 10.016, 10.707], [3.154, 8.936, 8.579], [1.046, 6.477, 10.321], [3.031, 2.716, 9.411], [5.884, 4.93, 5.078], [5.577, 4.157, 21.906], [5.579, 7.657, 21.899], [8.104, 0.664, 22.1], [6.307, 7.745, 19.686], [8.102, 7.662, 22.097], [4.32, 0.657, 23.483], [1.646, 0.286, 15.593], [9.57, 4.159, 23.495], [2.85, 7.654, 22.09], [10.339, 0.194, 14.467], [6.85, 5.86, 20.211], [0.33, 0.67, 21.901], [4.471, 6.925, 15.899], [4.422, 8.311, 19.463], [4.322, 4.155, 23.488], [0.182, 4.978, 14.943], [4.316, 8.593, 17.2], [5.61, 2.409, 23.863], [4.429, 9.098, 13.662], [0.326, 4.157, 21.912], [9.57, 7.66, 23.484], [0.13, 1.769, 12.937], [0.857, 2.475, 17.656], [3.171, 2.403, 23.917], [6.712, 3.787, 17.895], [1.832, 2.037, 19.763], [0.362, 9.412, 23.846], [4.398, 5.123, 18.905], [1.739, 9.408, 22.378], [0.328, 7.656, 21.901], [2.854, 0.66, 22.092], [3.172, 9.405, 23.904], [0.4, 0.56, 17.161], [8.425, 0.324, 15.292], [3.366, 0.757, 19.882], [8.714, 8.911, 15.695], [8.421, 5.915, 23.916], [9.574, 0.661, 23.486], [5.581, 0.667, 21.904], [1.734, 2.407, 22.391], [7.22, 9.401, 20.196], [5.61, 9.408, 23.85], [6.273, 7.79, 17.714], [6.986, 5.91, 22.388], [8.382, 3.58, 16.833], [8.102, 4.16, 22.109], [4.43, 2.51, 19.632], [3.172, 5.91, 23.914], [5.997, 4.038, 19.689], [6.989, 9.412, 22.387], [1.911, 5.932, 20.323], [2.002, 4.19, 17.866], [3.509, 5.338, 16.942], [7.127, 2.41, 20.279], [4.319, 7.654, 23.478], [1.734, 5.904, 22.391], [8.423, 9.411, 23.915], [2.562, 7.686, 19.73], [0.361, 5.912, 23.862], [6.986, 2.411, 22.393], [2.054, 9.556, 20.234], [9.114, 4.849, 13.712], [2.695, 7.274, 17.824], [2.655, 9.086, 15.792], [9.523, 2.775, 18.516], [2.029, 1.037, 13.591], [3.893, 0.043, 18.152], [7.765, 1.382, 16.86], [8.422, 2.41, 23.922], [5.61, 5.909, 23.855], [0.362, 2.407, 23.865], [2.851, 4.156, 22.106], [2.878, 7.344, 14.402], [2.31, 5.257, 15.311], [2.773, 4.072, 19.779], [7.385, 3.731, 12.173], [3.236, 3.226, 14.131], [8.584, 0.934, 19.525], [2.483, 1.906, 16.325], [7.852, 6.217, 11.097], [5.435, 9.79, 16.034], [4.676, 1.212, 14.553], [4.475, 3.85, 16.119], [0.642, 6.942, 14.579], [5.162, 1.81, 16.823], [7.97, 7.662, 13.269], [3.304, 10.417, 11.84], [10.181, 8.508, 13.43], [0.905, 3.455, 13.71], [10.346, 3.268, 16.118], [8.98, 5.471, 16.359], [7.409, 7.107, 15.632]]}, "structure_after_r2SCAN": {"cell_angstrom": [10.5, 10.5, 29.0], "elements": "Si Si O O O O O Si O O Si O O O Si O O O Si O O Si Si O O O O Si O O O O Si O Si O Si O Si O O O O O Si O Si Si Si O O Si Si O O O O O O Si O O O O O Si O Si Si O Si O O O O Hf O Hf Hf Hf O O O O O O Hf Hf Hf O O O Hf Hf Hf O O O O O Hf O O O O Hf Hf O O Hf O Hf O O O Hf Hf O O O Hf Hf O O Hf O Hf Hf O Hf O Hf O O O O O O O O O O O O Lu O Lu O La La O O O O O O La O La La O O O La", "tags": "00011101010000001100100100011011000111101101111110000000010110110001011022212212211211211212211211212222111122221212121212111122212211111111222211111111111111111111", "positions_angstrom": [[7.484, 8.54, 6.042], [7.099, 0.85, 6.031], [1.597, 6.34, 5.7], [5.584, 0.481, 11.874], [5.518, 5.23, 11.794], [6.682, 8.684, 11.106], [4.735, 9.194, 8.709], [2.317, 7.327, 10.863], [6.748, 2.186, 5.164], [9.281, 8.371, 11.082], [2.865, 2.581, 6.167], [6.34, 3.605, 7.275], [8.898, 7.745, 6.089], [1.711, 3.65, 5.73], [1.023, 4.974, 6.341], [5.766, 0.5, 6.93], [7.39, 3.618, 14.968], [1.574, 3.177, 9.909], [5.43, 6.338, 5.806], [4.28, 2.982, 5.527], [8.29, 0.233, 11.358], [6.027, 9.98, 8.181], [9.657, 0.68, 7.861], [0.336, 10.372, 11.598], [5.428, 6.012, 7.421], [2.886, 7.628, 7.657], [1.308, 4.886, 7.943], [8.222, 3.54, 13.564], [3.698, 6.573, 10.552], [9.919, 5.189, 6.15], [6.632, 0.252, 9.438], [3.126, 4.958, 12.519], [6.574, 5.019, 8.058], [10.076, 2.051, 8.655], [5.82, 3.424, 5.734], [3.396, 1.368, 10.163], [6.738, 10.35, 11.015], [7.063, 10.316, 14.027], [4.012, 5.097, 11.194], [6.456, 7.503, 5.376], [10.008, 2.528, 11.267], [9.904, 4.588, 9.582], [7.07, 8.876, 7.59], [2.126, 7.907, 12.356], [6.938, 4.866, 11.132], [6.653, 4.528, 9.582], [10.477, 3.065, 9.843], [5.463, 10.148, 14.326], [7.842, 7.693, 11.628], [3.097, 2.569, 7.766], [2.08, 8.963, 5.571], [1.762, 10.338, 6.401], [2.645, 7.499, 6.052], [8.332, 1.097, 7.051], [2.472, 10.2, 7.845], [7.482, 9.965, 5.23], [10.321, 6.966, 8.1], [2.466, 8.741, 10.021], [4.007, 6.961, 5.363], [0.42, 5.733, 9.025], [8.914, 2.037, 13.761], [2.395, 1.121, 5.646], [9.594, 10.077, 9.068], [3.943, 3.976, 10.019], [0.201, 0.15, 6.73], [9.241, 6.435, 6.979], [7.943, 5.784, 7.67], [9.558, 9.974, 10.68], [3.154, 8.936, 8.579], [1.104, 6.437, 10.307], [3.046, 2.726, 9.408], [5.884, 4.93, 5.078], [5.638, 4.078, 21.767], [5.64, 7.578, 21.76], [8.165, 0.585, 21.961], [6.386, 7.662, 19.585], [8.162, 7.583, 21.958], [4.381, 0.578, 23.344], [1.764, 0.215, 15.526], [9.631, 4.08, 23.356], [2.911, 7.575, 21.951], [10.453, 0.131, 14.424], [6.951, 5.781, 20.098], [0.39, 0.591, 21.763], [4.605, 6.842, 15.806], [4.5, 8.221, 19.343], [4.382, 4.076, 23.35], [0.314, 4.9, 14.866], [4.426, 8.517, 17.088], [5.671, 2.33, 23.724], [4.566, 9.015, 13.585], [0.387, 4.078, 21.773], [9.631, 7.581, 23.345], [0.241, 1.692, 12.888], [0.983, 2.406, 17.572], [3.232, 2.324, 23.779], [6.84, 3.748, 17.773], [1.959, 1.981, 19.689], [0.423, 9.333, 23.707], [4.52, 5.071, 18.792], [1.799, 9.329, 22.24], [0.389, 7.577, 21.762], [2.915, 0.581, 21.954], [3.232, 9.326, 23.765], [0.532, 0.481, 17.121], [8.532, 0.262, 15.216], [3.494, 0.681, 19.776], [8.812, 8.852, 15.621], [8.481, 5.836, 23.778], [9.634, 0.582, 23.348], [5.642, 0.588, 21.765], [1.795, 2.328, 22.253], [7.292, 9.331, 20.071], [5.671, 9.329, 23.712], [6.372, 7.712, 17.626], [7.047, 5.831, 22.25], [8.521, 3.524, 16.738], [8.163, 4.082, 21.97], [4.56, 2.422, 19.456], [3.233, 5.831, 23.776], [6.118, 3.966, 19.553], [7.05, 9.333, 22.248], [2.014, 5.86, 20.193], [2.107, 4.136, 17.772], [3.633, 5.26, 16.835], [7.218, 2.332, 20.154], [4.38, 7.576, 23.34], [1.795, 5.826, 22.252], [8.484, 9.332, 23.776], [2.627, 7.618, 19.58], [0.422, 5.833, 23.724], [7.047, 2.332, 22.255], [2.146, 9.489, 20.105], [9.284, 4.766, 13.595], [2.788, 7.215, 17.686], [2.757, 9.007, 15.665], [9.643, 2.712, 18.429], [2.148, 0.947, 13.522], [3.987, -0.034, 18.036], [7.875, 1.321, 16.779], [8.483, 2.331, 23.784], [5.671, 5.83, 23.716], [0.423, 2.328, 23.727], [2.912, 4.077, 21.967], [2.988, 7.23, 14.294], [2.427, 5.18, 15.237], [2.909, 4.007, 19.664], [7.477, 3.688, 12.114], [3.365, 3.156, 14.038], [8.716, 0.847, 19.39], [2.583, 1.856, 16.23], [7.835, 6.205, 11.048], [5.57, 9.701, 15.943], [4.789, 1.134, 14.505], [4.587, 3.766, 16.028], [0.761, 6.86, 14.492], [5.295, 1.729, 16.762], [8.022, 7.601, 13.231], [3.403, 10.336, 11.803], [10.261, 8.435, 13.397], [1.044, 3.352, 13.667], [10.469, 3.185, 16.036], [9.132, 5.406, 16.27], [7.495, 7.025, 15.559]]}, "run_times": ["melt and quench of 2 cells with the learned potential PET-MAD, 64 runs (164 atoms): 2,238 to 6,788 s each on 4 vCPUs (AMD EPYC, Intel Xeon).", "r²SCAN relaxation, 128 runs (164 atoms): 142 to 1,430 s each on 16 vCPUs (AMD EPYC, Intel Xeon).", "HSE06 single point, 4 runs (164 atoms): 454 to 847 s each on 16 vCPUs (AMD EPYC, Intel Xeon)."]}